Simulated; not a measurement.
{"formula": "Tl3Bi2PuS6", "space_group": "C2/m", "property": "orbital make-up of the electronic states", "method": {"name": "r²SCAN+rVV10, with Löwdin's projections of the states", "program": "our DFT code", "known_error": "In our tests on 61 crystals, our DFT code and VASP agreed within 0.05 eV on a centre and 1 point on a share nine times in ten, but another choice of orbitals often changes a share by 10 to 60% of itself, and typically moves a centre by 0.1 eV, or by 0.3 for an early metal's d and 0.7 for a metal's p."}, "notes": ["Our DFT code projects the states on free atoms' orbitals, made orthogonal by Löwdin's method, and our own script averages over energy, so counts and shares are approximate.", "A shell's centre is the mean energy of the middle 80% of its filled states, over all its element's atoms, and its marks are the means around their 10% and 90% points. Its count includes its share of the bonds, so a formally empty shell has one too.", "Energies are from the valence-band top, and states are counted down to −12 eV, or −17 for Tl 6s, Tl 6p, Bi 6s, Bi 6p, Pu 6d and S 3p. A shell may have gaps between its marks, so its centre is a mean and needn't be a level. Weight in a distant band can pull a mark far out, and the centre too.", "In reality the 5f states of Pu are much changed by spin–orbit coupling and by correlation, which are left out, so their figures are only a rough guide.", "The shares of the highest filled and the lowest empty state are means over any states that are degenerate with them. Those within 0.3 eV can differ, since a flatter band nearby can outweigh that state.", "The rest of the states lies in shells that aren't named, such as most elements' outer s, or in no orbital, as between the atoms. Most metals' empty p shells aren't projected on, so their neighbours' counts and shares take in part of that weight.", "The d shell of Pu is wide enough to take in part of the neighbours' states, so its weight in the filled states can be too high.", "These states are calculated without spin–orbit coupling, which would split Bi 6p and Tl 6p, and could mix or swap the make-up of the band edges.", "The remaining notes are on the crystal's structure and ground state.", "A partly filled 5f shell has several states in r²SCAN, and a calculation can end in one that is up to 0.1 eV per atom above the lowest, with another gap and another ranking of the magnetic orders.", "r²SCAN puts the filled 5f levels of plutonium too high and the empty ones too low, so the real gap may be much wider than r²SCAN's.", "The ground state's two gaps alone don't show whether spin–orbit coupling has inverted the bands.", "With spin–orbit coupling a gap in r²SCAN+rVV10 is usually too narrow, unless the bands are inverted, so it needn't be nearer the real one than the gap without.", "r²SCAN+rVV10 can choose the wrong magnetic order, or give one to a crystal that really has none."], "caution": "The crystal's structure or ground state is in some doubt; see the notes after the results.", "structure": {"cell": {"a": 7.126, "b": 12.297, "c": 7.732, "beta": 107.88}, "sites": [["Tl", "2a", 0, 0, 0], ["Tl", "4g", 0, 0.3329, 0], ["Bi", "4h", 0, 0.1667, 0.5], ["Pu", "2d", 0, 0.5, 0.5], ["S", "4i", 0.238, 0, 0.7097], ["S", "8j", 0.235, 0.3351, 0.7079]], "relaxed_in": "r²SCAN+rVV10", "starting_structure": "a calculated one from the Alexandria database"}, "values": {"filled_shells": {"Tl 6s": {"electrons_per_atom": 1.9, "centre_eV": -4.87, "lower_mark_eV": -6.3, "upper_mark_eV": -1.4}, "Tl 6p": {"electrons_per_atom": 0.9, "centre_eV": null, "lower_mark_eV": null, "upper_mark_eV": -1.9}, "Bi 6s": {"electrons_per_atom": 2.0, "centre_eV": -10.47, "lower_mark_eV": -14.1, "upper_mark_eV": -2.9}, "Bi 6p": {"electrons_per_atom": 2.1, "centre_eV": null, "lower_mark_eV": null, "upper_mark_eV": -2.8}, "Pu 6d": {"electrons_per_atom": 2.0, "centre_eV": null, "lower_mark_eV": null, "upper_mark_eV": -1.5}, "Pu 5f": {"electrons_per_atom": 5.3, "centre_eV": -0.55, "lower_mark_eV": -2.0, "upper_mark_eV": 0.0}, "S 3p": {"electrons_per_atom": 4.6, "centre_eV": -2.89, "lower_mark_eV": -5.2, "upper_mark_eV": -1.4}}, "shares_within_0.3_eV_of_the_valence_band_top_percent": {"Pu 5f": 91, "S 3p": 6, "Bi 6p": 1, "Tl 6p": 1, "the rest": 1}, "shares_within_0.3_eV_of_the_conduction_band_bottom_percent": {"Pu 5f": 51, "Tl 6p": 20, "Bi 6p": 11, "S 3p": 10, "the rest": 7}, "shares_of_the_highest_filled_state_percent": {"Pu 5f": 98, "S 3p": 1}, "shares_of_the_lowest_empty_state_percent": {"Tl 6p": 45, "Bi 6p": 20, "Pu 5f": 12, "S 3p": 7, "the rest": 15}}, "ground_state": {"method": "r²SCAN+rVV10", "program": "our DFT code", "energy_above_hull_meV_per_atom": 1, "magnetic_order": "antiferromagnetic", "kind_of_order_is_decided_in_this_method": false}, "notes_on_the_results": {"notes": ["Part of Tl 6p lies far down, among the s bands, which pull its lower mark down to −13.2 eV, and can pull its centre too, which comes out at −5.10 eV, so neither is given as a value.", "Part of Bi 6p lies far down, among the s bands, which pull its lower mark down to −12.0 eV, and can pull its centre too, which comes out at −4.87 eV, so neither is given as a value.", "Part of Pu 6d lies far down, among the s bands, which pull its lower mark down to −13.2 eV, and can pull its centre too, which comes out at −5.65 eV, so neither is given as a value.", "The remaining notes are on the crystal's structure and ground state.", "The ground state's moments on plutonium are the spins alone, without the orbital moments that spin–orbit coupling brings. The real moments on plutonium, and their order, may be quite different, or they may vanish.", "The magnetic order is undecided, since the lowest states are too close to rank with confidence.", "The magnetic order is in doubt, since the runs that ranked the orders may have filled the orbitals differently."]}, "run_times": {"this_property": ["Our DFT code, r²SCAN+rVV10 single point with density of states (24 atoms, 75 k-points, 324-point k-mesh for the density of states, spin-polarised): 7.5 min on 16 vCPUs (Intel Xeon)."]}}